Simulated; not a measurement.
{"material": "AlN with Sc on 25% of the cation sites, with the dopants in quasi-random arrangement 2, stress-free", "series": ["AlN with 12 Sc on cation sites, in a cell of 48 formula units, stress-free: the dopants' arrangement changes", "AlN with n Sc on cation sites, in a cell of 48 formula units, with the dopants in quasi-random arrangement 2, stress-free: the number n changes", "AlN with 12 X on cation sites, in a cell of 48 formula units, with the dopants in quasi-random arrangement 2, stress-free: the element X changes"], "method": "Plane-wave PAW DFT in our DFT code, with static nuclei, in a neutral periodic cell of 48 formula units, Al36Sc12N48. Structures were searched with the learned potential PET-MAD, which also proposed the steps, and relaxed on r²SCAN+rVV10's forces at the k-point (¼, ¼, ¼). Values in r²SCAN, PBEsol and LDA are each relaxed again in that functional, on its own lattice, and HSE06's are single points on the r²SCAN+rVV10 structures. Energies, gaps and charges are taken on four k-points that include Γ, after a search for lower electronic states, which also tries spin in the main method, and in the others if the gap is narrow. A gap is between the last filled and the first empty level there, a defect's included. The smooth cutoff is centred at 570 eV, or 510 eV in HSE06. The cell's size and c/a are free, and it keeps its hexagonal or cubic shape. The cations are in one fixed quasi-random arrangement. Coordinations are Hoppe's effective ones, with their weighted bond lengths. The layered structure is the wurtzite's own cell, relaxed with each column's mean buckling held at zero, so it needn't be a minimum. Rock salt and zinc blende have a quasi-random arrangement of their own. Two cells' levels are lined up by the mean electrostatic potential at their N atoms. There is no vibrational, surface or interface energy.", "known_errors": ["The checks against measurements give mean differences, for r²SCAN+rVV10 unless another method is named. Our marks were set beforehand. A value's is in brackets, and changes between compositions or stresses have to be within 50% of their size, with 80% going the right way.", "The lattice constant a, against AlScN and GaScN films: 0.8% off on 13 values (mark 1%); the changes are 31% off; 9 of 9 go the right way. This met our marks.", "The ratio c/a, against AlScN, AlBN, GaScN and ZnMgO films: 0.9% off on 20 values (mark 1.5%); the changes are 33% off; 12 of 12 go the right way. This met our marks.", "The HSE06 gap, against AlScN, AlBN, AlYN and ZnMgO films: 12% off on 13 values (mark 10%); the changes are 39% off; 7 of 8 go the right way. This missed our marks.", "The dopant's share past which rock salt is lower than wurtzite, against where it first appears in films: 33% off on 4 values (mark 25%). This missed our marks. It's 49% against 35 to 40% in AlScN, 37% against 58% in ZnMgO, and 19% against 30% in AlCrN.", "Other dopants weren't checked, nor the effects of vacancies or strain.", "VASP's r²SCAN+rVV10 differs by 1% on 7 energies (of 339 meV per formula unit on average).", "In undoped crystals, on 33 energies (of 350 meV per formula unit on average), the differences from the RPA are 3% for r²SCAN+rVV10, 5% for r²SCAN, 9% for PBEsol, 6% for LDA and 4% for HSE06.", "A doped cell's stress-free phases are searched twice, the second time harder. So a lower form may remain.", "Another quasi-random arrangement of the dopants changed 36 energies between phases by 5% on average, and 27 meV per formula unit at most."], "energy_over_the_wurtzite_phase_meV_per_formula_unit": {"layered hexagonal (held flat)": {"r²SCAN+rVV10": 105.2, "r²SCAN": 115.8, "PBEsol": 69.1, "LDA": 60.5, "HSE06": 103.5, "methods_agree_on_the_sign": "yes"}, "rock salt": {"r²SCAN+rVV10": 167.7, "r²SCAN": 212.3, "PBEsol": 83.7, "LDA": 63.2, "HSE06": 169.8, "methods_agree_on_the_sign": "yes"}, "zinc blende": {"r²SCAN+rVV10": 94.7, "r²SCAN": 94.0, "PBEsol": 89.0, "LDA": 91.9, "HSE06": 98.8, "methods_agree_on_the_sign": "yes"}}, "lowest_of_these": {"r²SCAN+rVV10": "wurtzite", "r²SCAN": "wurtzite", "PBEsol": "wurtzite", "LDA": "wurtzite", "HSE06": "wurtzite"}, "changes": {"from": "AlN with Sc on 25% of the cation sites, stress-free", "the wurtzite phase's own energy, in meV per formula unit": {"r²SCAN+rVV10": 2.8, "r²SCAN": 2.8, "PBEsol": 2.4, "LDA": 2.6, "HSE06": 2.5, "methods_agree_on_the_sign": "yes"}, "the layered hexagonal (held flat) phase's energy over the wurtzite phase's, in meV per formula unit": {"r²SCAN+rVV10": -6.4, "r²SCAN": -6.5, "PBEsol": -5.7, "LDA": -5.9, "HSE06": -6.2, "methods_agree_on_the_sign": "yes"}, "the rock salt phase's energy over the wurtzite phase's, in meV per formula unit": {"r²SCAN+rVV10": 10.0, "r²SCAN": 9.9, "PBEsol": 9.2, "LDA": 9.8, "HSE06": 9.5, "methods_agree_on_the_sign": "yes"}, "the zinc blende phase's energy over the wurtzite phase's, in meV per formula unit": {"r²SCAN+rVV10": -5.1, "r²SCAN": -4.9, "PBEsol": -4.4, "LDA": -4.6, "HSE06": -4.9, "methods_agree_on_the_sign": "yes"}, "the wurtzite phase's gap, in eV": {"r²SCAN+rVV10": 0.16, "r²SCAN": 0.15, "PBEsol": 0.15, "LDA": 0.16, "HSE06": 0.14, "methods_agree_on_the_sign": "yes"}, "the wurtzite phase's last filled and first empty levels, in eV": {"HSE06": [-0.01, 0.14]}}, "phases": {"wurtzite": {"search": "PET-MAD relaxed 51 starts, of which 51 kept this phase, and r²SCAN+rVV10 refined 2.", "r²SCAN+rVV10": {"a_A": 3.222, "c_A": 4.996, "c_over_a": 1.551, "mean_u": 0.391, "least_and_most_buckling_of_a_column_A": [0.35, 0.62], "volume_per_cation_site_A3": 22.45, "by_element": {"Al": {"coordination": 4.0, "bond_A": 1.902, "bader_charge_e": 2.5}, "Sc": {"coordination": 4.0, "bond_A": 2.071, "bader_charge_e": 1.89}, "N": {"coordination": 3.8, "bond_A": 1.93, "bader_charge_e": -2.34}}}, "r²SCAN": {"a_A": 3.225, "c_A": 5.009}, "PBEsol": {"a_A": 3.228, "c_A": 4.989}, "LDA": {"a_A": 3.204, "c_A": 4.941}, "gap_eV": {"r²SCAN+rVV10": 4.09, "r²SCAN": 4.12, "PBEsol": 3.58, "LDA": 3.56, "HSE06": 4.95}}, "layered hexagonal (held flat)": {"r²SCAN+rVV10": {"a_A": 3.394, "c_A": 4.247, "c_over_a": 1.251, "mean_u": 0.5, "least_and_most_buckling_of_a_column_A": [0.0, 0.0], "volume_per_cation_site_A3": 21.19, "by_element": {"Al": {"coordination": 4.6, "bond_A": 1.966, "bader_charge_e": 2.52}, "Sc": {"coordination": 4.9, "bond_A": 2.104, "bader_charge_e": 1.88}, "N": {"coordination": 4.6, "bond_A": 1.994, "bader_charge_e": -2.36}}}, "r²SCAN": {"a_A": 3.398, "c_A": 4.254}, "PBEsol": {"a_A": 3.401, "c_A": 4.239}, "LDA": {"a_A": 3.375, "c_A": 4.199}, "gap_eV": {"r²SCAN+rVV10": 2.22, "r²SCAN": 2.24, "PBEsol": 1.82, "LDA": 1.76, "HSE06": 3.09}, "last_filled_and_first_empty_levels'_shifts_from_the_wurtzite_phase_eV": {"HSE06": [1.34, -0.53]}}, "rock salt": {"search": "PET-MAD relaxed 51 starts, of which 51 kept this phase, and r²SCAN+rVV10 refined 2.", "r²SCAN+rVV10": {"a_A": 4.171, "volume_per_cation_site_A3": 18.15, "by_element": {"Al": {"coordination": 5.9, "bond_A": 2.058, "bader_charge_e": 2.53}, "Sc": {"coordination": 5.9, "bond_A": 2.146, "bader_charge_e": 1.89}, "N": {"coordination": 5.8, "bond_A": 2.076, "bader_charge_e": -2.37}}}, "r²SCAN": {"a_A": 4.177}, "PBEsol": {"a_A": 4.173}, "LDA": {"a_A": 4.138}, "gap_eV": {"r²SCAN+rVV10": 2.06, "r²SCAN": 2.08, "PBEsol": 1.56, "LDA": 1.5, "HSE06": 2.88}, "last_filled_and_first_empty_levels'_shifts_from_the_wurtzite_phase_eV": {"HSE06": [1.14, -0.93]}}, "zinc blende": {"search": "PET-MAD relaxed 51 starts, of which 51 kept this phase, and r²SCAN+rVV10 refined 2.", "r²SCAN+rVV10": {"a_A": 4.49, "volume_per_cation_site_A3": 22.62, "by_element": {"Al": {"coordination": 4.0, "bond_A": 1.907, "bader_charge_e": 2.48}, "Sc": {"coordination": 4.0, "bond_A": 2.065, "bader_charge_e": 1.87}, "N": {"coordination": 3.9, "bond_A": 1.934, "bader_charge_e": -2.33}}}, "r²SCAN": {"a_A": 4.496}, "PBEsol": {"a_A": 4.494}, "LDA": {"a_A": 4.458}, "gap_eV": {"r²SCAN+rVV10": 3.34, "r²SCAN": 3.37, "PBEsol": 2.86, "LDA": 2.86, "HSE06": 4.13}, "last_filled_and_first_empty_levels'_shifts_from_the_wurtzite_phase_eV": {"HSE06": [-0.15, -0.98]}}}, "r²SCAN+rVV10_structure_of_the_wurtzite_phase": {"cell_A": [[9.665, 0.0, 0.0], [0.0, 11.16, 0.0], [0.0, 0.0, 9.992]], "fractional_positions": {"Al": "0.9999 0.0027 0.9987; 0.1586 0.2489 0.0024; 0.0046 0.1683 0.2511; 0.1628 0.4174 0.2574; 0.9969 0.9998 0.5044; 0.1624 0.2539 0.5017; 0.0050 0.1673 0.7517; 0.1601 0.4137 0.7461; 0.1586 0.7559 0.0006; 0.0020 0.6623 0.2545; 0.1622 0.9155 0.2545; 0.9971 0.5009 0.5022; 0.1581 0.7472 0.5016; 0.0052 0.6712 0.7498; 0.1601 0.9170 0.7498; 0.3309 0.1714 0.2544; 0.4960 0.2564 0.5057; 0.3210 0.1717 0.7503; 0.4976 0.4183 0.7476; 0.3212 0.6668 0.2550; 0.5024 0.9211 0.2595; 0.3254 0.4991 0.5072; 0.3244 0.6688 0.7481; 0.6721 0.0009 0.0038; 0.8360 0.2445 0.0038; 0.6664 0.1673 0.2571; 0.8379 0.4138 0.2541; 0.6771 0.0014 0.5012; 0.8423 0.2504 0.4984; 0.8371 0.4110 0.7496; 0.6748 0.4972 0.0007; 0.8395 0.7489 0.0012; 0.6796 0.6597 0.2567; 0.6737 0.4914 0.5025; 0.8429 0.7516 0.5018; 0.8426 0.9167 0.7548", "Sc": "0.9925 0.5001 0.9957; 0.3276 0.0000 0.0023; 0.5034 0.2484 0.9909; 0.4977 0.4200 0.2495; 0.3253 0.0063 0.4886; 0.3240 0.5028 0.9877; 0.5054 0.7469 0.0055; 0.5003 0.7424 0.4816; 0.4999 0.9165 0.7399; 0.6750 0.1695 0.7376; 0.8382 0.9168 0.2414; 0.6757 0.6600 0.7397", "N": "0.0157 0.0095 0.1873; 0.1666 0.2540 0.1946; 0.0034 0.1639 0.4415; 0.1616 0.4171 0.4496; 0.0006 0.0035 0.6956; 0.1623 0.2519 0.6900; 0.9988 0.1653 0.9435; 0.1567 0.4031 0.9330; 0.0007 0.4974 0.2048; 0.1623 0.7527 0.1929; 0.9992 0.6637 0.4444; 0.1481 0.9078 0.4421; 0.9973 0.5042 0.6970; 0.1655 0.7528 0.6904; 0.0014 0.6779 0.9381; 0.1515 0.9139 0.9389; 0.3311 0.9998 0.2197; 0.5001 0.2407 0.1998; 0.3307 0.1870 0.4423; 0.4981 0.4224 0.4577; 0.3173 0.0083 0.7000; 0.4838 0.2543 0.6984; 0.3172 0.1729 0.9395; 0.5106 0.4275 0.9401; 0.3168 0.5068 0.1963; 0.5021 0.7468 0.2239; 0.3124 0.6584 0.4430; 0.5132 0.9255 0.4501; 0.3265 0.5007 0.7014; 0.4901 0.7379 0.6923; 0.3190 0.6809 0.9375; 0.5124 0.9217 0.9486; 0.6572 0.0064 0.1953; 0.8348 0.2478 0.1976; 0.6685 0.1712 0.4541; 0.8371 0.4126 0.4435; 0.6851 0.9929 0.6882; 0.8553 0.2549 0.6857; 0.6830 0.1580 0.9445; 0.8222 0.4026 0.9390; 0.6815 0.5006 0.1919; 0.8387 0.7370 0.1916; 0.6885 0.6550 0.4496; 0.8364 0.9167 0.4477; 0.6703 0.4798 0.6896; 0.8513 0.7581 0.6903; 0.6851 0.6590 0.9477; 0.8352 0.9155 0.9527"}}, "run_times": ["one phase's search with PET-MAD, and its r²SCAN+rVV10 relaxations in our DFT code (96 atoms): 143 s on 4 vCPUs (AMD EPYC).", "one phase's search with PET-MAD, and its r²SCAN+rVV10 relaxations in our DFT code, 3 runs (96 atoms): 103 to 186 s each on 8 vCPUs (AMD EPYC).", "one phase's search with PET-MAD, and its r²SCAN+rVV10 relaxations in our DFT code, 2 runs (96 atoms): 62 to 91 s each on 16 vCPUs (AMD EPYC).", "one route's r²SCAN+rVV10 relaxations and elastic bands in our DFT code, with starts and steps from PET-MAD (96 atoms): 279 s on 16 vCPUs (AMD EPYC).", "r²SCAN+rVV10 single points in our DFT code, with a search for lower electronic states and Bader charges (96 atoms): 576 s on 8 vCPUs (AMD EPYC).", "the phases, bands and saddle relaxed again in r²SCAN, in our DFT code, with steps from PET-MAD (96 atoms): 350 s on 8 vCPUs (AMD EPYC).", "r²SCAN single points in our DFT code, with a search for lower electronic states (96 atoms): 243 s on 8 vCPUs (AMD EPYC).", "the phases, bands and saddle relaxed again in PBEsol, in our DFT code, with steps from PET-MAD (96 atoms): 324 s on 8 vCPUs (AMD EPYC).", "PBEsol single points in our DFT code, with a search for lower electronic states (96 atoms): 66 s on 8 vCPUs (AMD EPYC).", "the phases, bands and saddle relaxed again in LDA, in our DFT code, with steps from PET-MAD (96 atoms): 382 s on 8 vCPUs (Intel Xeon).", "LDA single points in our DFT code, with a search for lower electronic states (96 atoms): 55 s on 8 vCPUs (AMD EPYC).", "HSE06 single points in our DFT code, with a search for lower electronic states (96 atoms): 2,062 s on 16 vCPUs (Intel Xeon)."]}